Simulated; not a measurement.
{"step": "O–H → H on another O, sought towards the channel's middle, in a cell of charge +1", "site": "one of the stack's own O atoms", "place": "2.6 Å into the amorphous Al₂O₃ from interface 2, β-Ga₂O₃(-201) over amorphous Al₂O₃", "stack": "amorphous Al₂O₃ on β-Ga₂O₃(-201)", "series": ["a proton's hop in amorphous Al₂O₃, towards the channel's middle, in a stack of amorphous Al₂O₃ on β-Ga₂O₃(-201), by its depth at interface 2, β-Ga₂O₃(-201) over amorphous Al₂O₃"], "model": "The clean cell has 270 atoms and is 10.6 × 10.6 Å in the plane. It repeats 14 Å of β-Ga₂O₃ and 11 Å of amorphous Al₂O₃, with no vacuum. The periodic stack has 14 Å of β-Ga₂O₃(-201), at its own lattice, and 11 Å of amorphous Al₂O₃, with two abrupt interfaces and no hydrogen. The glass was melted and quenched between the crystal's faces, with springs to keep the crystal whole, on the learned potential NEP89, and then annealed on the learned potential PET-MAD, while a restraint kept the layers from polarising along the normal. This one was chosen from 8 that r²SCAN relaxed, by their energies, gaps, built-in fields and odd coordinations. r²SCAN aged it by keeping whichever of 350 local disturbances lowered it, and relaxed its atoms and its period. It keeps a mean in-plane tension of 4 GPa, the interfaces' own included. It is one model of many possible local structures. The Al₂O₃ has partly ordered, following the crystal, with its O in five planes, so it is no true glass, though its band edges are taken as the glass's.", "method": "Plane-wave PAW DFT in our DFT code, with waves that fade out about a cutoff of 510 eV and end at 561, the one k-point (¼, ¼, ¼) and 0.01 eV of Gaussian smearing. A model of springs sketched routes for this step, with its possible partners and the sides from which they meet. A learned potential followed those, and proposed 3 routes. The meta-GGA r²SCAN took a single point at each one's top, and relaxed the ends of each, with all atoms free in a fixed lattice. It ran a climbing-image nudged elastic band of five inner images on 2 of them, and the one with about the lowest top is given, with a preference for the named bonds and for low ends. The screened hybrid HSE06 then relaxed that route's ends and band again. The values in the double range-separated hybrid HISS are single points on HSE06's structures. A charge's periodic images are removed by this study's own solution of Komsa and Pasquarello's model for layered dielectrics. A band edge is the bulk's in the same functional, lined up by the potential in its layer. Every functional's start, top and end were solved with a search for lower electronic states. This is one step at one site of one model, and another mechanism can be lower. The energies have no vibrations, tunnelling or temperature.", "known_errors": "Against 10 measured activation energies of H₂'s reaction with dangling bonds and of the H's loss, with zero-point terms, HSE06 was 0.35 eV off on average (16% of their size). That missed our marks, but beat predicting no change between like cases. The others' mean misses were: HISS 0.36 eV (17%), r²SCAN 0.39 eV (18%). At the Si and Ge of a channel, its barriers counted from H₂ in the gas were on average 0.33 eV too low (21%), and its energies to free an H atom 0.48 eV too high (18%). Some of the measured barriers count from H₂ dissolved in the oxide, which could move that first error by 0.1 eV (6%) either way. Those are all in Si, SiGe, SiC or SiO₂, and no other material's, passivant's or step's energy was checked. In 162 cases drawn at random, a wider search from another seed found a top over 0.1 eV lower in r²SCAN for 11, by up to 1.05 eV (65% of its barrier). In 124 cases, VASP's r²SCAN barrier on the same structures differed by 0.01 eV on average (0.9%).", "notes": ["In r²SCAN another route's end, with the products placed otherwise, lies 0.34 eV under this one's, so the barrier from there is that much higher."], "conventions": "The reaction energy is the end's less the start's. Each is this route's own local minimum, with the reactants or the products side by side, and their lowest form can lie well under it. Atoms keep their numbers in the clean stack, but for added ones and the site's own H, which follow those, and z runs across the layers. Each near atom is given in one periodic image, so a bond may cross the cell's edge. An IAO charge is an atom's charge in our DFT code's intrinsic atomic orbitals. This thin cell's gap is wider than the bulk's, so it can hold a carrier on atoms that it would leave in a thick layer.", "bonds_in_HSE06": {"broken": ["Al198–O238", "O218–H271"], "formed": ["Al168–O218", "O238–H271"]}, "barrier_eV": {"HSE06": 0.2, "HISS": 0.2, "r²SCAN": 0.22}, "reverse_barrier_eV": {"HSE06": 0.73, "HISS": 0.74, "r²SCAN": 0.71}, "reaction_energy_eV": {"HSE06": -0.52, "HISS": -0.55, "r²SCAN": -0.49}, "agreement_of_the_functionals": {"spread_of_the_barrier": "0.02 eV, or 10% of HSE06's barrier", "all_give_the_reaction_energy_one_sign": true}, "paths": {"HSE06": {"distance_along_it_angstrom": [0.0, 0.61, 1.27, 1.68, 2.11, 2.5, 2.97], "uncorrected_energy_eV": [0.0, 0.09, 0.21, 0.15, -0.35, -0.5, -0.54], "lengths_angstrom": {"Al168–O218": [2.51, 2.51, 2.55, 2.46, 2.04, 1.89, 1.86], "Al198–O238": [1.95, 2.05, 2.46, 2.63, 2.71, 2.75, 2.71], "O218–H271": [0.98, 0.98, 1.02, 1.21, 1.67, 1.9, 2.15], "O238–H271": [2.33, 1.97, 1.55, 1.21, 0.99, 0.97, 0.97]}}, "r²SCAN": {"distance_along_it_angstrom": [0.0, 0.66, 1.26, 1.67, 2.14, 2.54, 2.99], "uncorrected_energy_eV": [0.0, 0.11, 0.23, 0.16, -0.33, -0.47, -0.51], "lengths_angstrom": {"Al168–O218": [2.54, 2.56, 2.59, 2.5, 2.03, 1.89, 1.86], "Al198–O238": [1.95, 2.1, 2.47, 2.64, 2.72, 2.74, 2.68], "O218–H271": [0.98, 0.98, 1.02, 1.23, 1.71, 1.94, 2.17], "O238–H271": [2.33, 1.94, 1.56, 1.21, 0.99, 0.98, 0.98]}}}, "hydrogen's_vibrations_in_r²SCAN": {"moving_atoms_with_all_others_held": ["H271"], "harmonic_modes_per_cm": {"start": [657, 1085, 3401], "top": [728, 1252, 2651], "end": [674, 1089, 3396]}, "note": "The top's unstable mode needs atoms that are held here, so it isn't among these, and the top's zero-point term keeps a mode too many.", "zero_point_energy_to_add_eV": {"barrier": {"H": -0.032, "D": -0.022}, "reverse_barrier": {"H": -0.033, "D": -0.023}, "reaction_energy": {"H": 0.001, "D": 0.001}}}, "rates": {"about": "Estimates as (kT/h) exp(−barrier/kT), with any zero-point term above, and with no entropy or tunnelling. They are for atoms that already lie as at that end, so the supply of a reactant isn't in them. A barrier under 0.15 eV has none, nor has a path with no top between its ends, or an end that is held or that lies over a dip. The isotope ratio is from the harmonic partition functions of the modes above. An error of 0.1 eV is a factor of 18 at 125 °C, and of 6 at 400 °C.", "forward at 125 °C": {"log10_per_second": {"HSE06": 10.8, "HISS": 10.8, "r²SCAN": 10.5}, "spread_in_decades": 0.3, "rate_over_that_with_D_for_every_moving_H": 1.3}, "forward at 400 °C": {"log10_per_second": {"HSE06": 11.9, "HISS": 11.9, "r²SCAN": 11.7}, "spread_in_decades": 0.2, "rate_over_that_with_D_for_every_moving_H": 1.2}, "reverse at 125 °C": {"log10_per_second": {"HSE06": 4.1, "HISS": 4.0, "r²SCAN": 4.3}, "spread_in_decades": 0.3, "rate_over_that_with_D_for_every_moving_H": 1.4}, "reverse at 400 °C": {"log10_per_second": {"HSE06": 7.9, "HISS": 7.9, "r²SCAN": 8.1}, "spread_in_decades": 0.2, "rate_over_that_with_D_for_every_moving_H": 1.2}}, "electrons_in_HSE06": {"gap of β-Ga₂O₃, eV": 4.19, "start": {"iao_charges": {"H271": 0.41, "O218": -0.78, "O238": -0.85}}, "top": {"iao_charges": {"H271": 0.4, "O218": -0.81, "O238": -0.86}}, "end": {"iao_charges": {"H271": 0.41, "O218": -0.91, "O238": -0.74}}}, "ends_in_HSE06": {"start": [{"atom": "H271", "bonds_angstrom": {"O218": 0.975}}, {"atom": "O218", "bonds_angstrom": {"H271": 0.975, "Al198": 1.841, "Al151": 1.889}, "bond_angles_degrees": [97.4, 102.6, 141.9]}, {"atom": "O238", "bonds_angstrom": {"Al160": 1.789, "Ga5": 1.895, "Al198": 1.95}, "bond_angles_degrees": [101.3, 122.5, 136.0]}], "end": [{"atom": "H271", "bonds_angstrom": {"O238": 0.974}}, {"atom": "O218", "bonds_angstrom": {"Al198": 1.765, "Al151": 1.843, "Al168": 1.858}, "bond_angles_degrees": [90.9, 94.7, 171.7]}, {"atom": "O238", "bonds_angstrom": {"H271": 0.974, "Al160": 1.812, "Ga5": 1.986}, "bond_angles_degrees": [103.3, 111.9, 128.9]}]}, "near_atoms_in_HSE06_angstrom": {"start": {"H271": [0.69, 0.43, 0.48], "O218": [0.78, 0.69, -0.46], "O238": [-1.53, -0.23, 0.18], "Al198": [-0.91, 1.3, -0.87], "O229": [1.73, -1.38, 0.67], "Al151": [2.05, -0.62, -0.96], "O142": [-0.17, 1.13, 2.32], "Ga5": [-1.89, 0.59, 1.85], "Al160": [-1.86, -1.95, -0.14], "O235": [-1.48, 2.41, 0.43], "O227": [-2.07, 0.88, -2.19], "Al192": [0.87, -2.8, 1.39], "O236": [-0.55, -3.2, 0.3], "O206": [-2.07, -1.97, -1.87], "O247": [0.01, 2.51, -2.06], "O122": [0.3, -1.82, 2.85], "O259": [2.02, 0.02, -2.67], "Ga4": [0.1, 2.96, 1.83], "Al168": [1.47, 1.65, -2.67], "O208": [3.6, -0.03, -0.25], "O127": [2.61, 0.3, 2.78], "O147": [-2.54, -1.0, 2.58], "O245": [2.63, 2.66, -1.75], "O204": [-3.35, -2.68, 0.56], "O252": [-4.43, 0.43, 0.63]}, "top, those over 0.1 Å from the start": {"H271": [0.0, 0.0, 0.0], "O218": [0.56, 0.53, -0.66], "O238": [-1.47, -0.36, 0.33], "Al198": [-0.85, 1.6, -1.03], "O142": [-0.22, 1.14, 2.42], "O247": [0.11, 2.65, -2.13], "O147": [-2.61, -1.01, 2.68]}, "end, those over 0.1 Å from the start": {"H271": [-0.34, -0.47, 0.5], "O218": [0.63, 0.66, -1.05], "O238": [-1.31, -0.51, 0.42], "Al198": [-0.79, 1.7, -1.06], "O229": [1.56, -1.33, 0.63], "Al151": [1.95, -0.62, -1.02], "O142": [-0.23, 1.12, 2.41], "Ga5": [-1.93, 0.58, 1.96], "Al160": [-1.88, -2.14, -0.12], "O227": [-1.98, 0.93, -2.15], "O236": [-0.57, -3.31, 0.32], "O247": [0.19, 2.92, -1.98], "O259": [2.22, -0.07, -2.8], "Al168": [1.43, 1.49, -2.51], "O147": [-2.63, -0.99, 2.63], "O245": [2.67, 2.57, -1.74]}}, "other_routes_in_r²SCAN": ["Its top lies 0.07 eV over the given one's."], "run_times": ["r²SCAN relaxation in our DFT code (270 atoms): 60 s on 16 vCPUs (AMD EPYC).", "r²SCAN single point with a search for lower states in our DFT code, 4 runs (270 to 271 atoms): 108 to 164 s each on 16 vCPUs (AMD EPYC, Intel Xeon).", "sketches of the reaction's routes from a model of springs: 5 s on 2 vCPUs (Intel Xeon).", "searches for saddles and their ends with a learned potential, and not DFT (271 atoms): 17 s on one shared H100.", "r²SCAN single point in our DFT code, 3 runs (271 atoms): 35 to 55 s each on 16 vCPUs (AMD EPYC).", "r²SCAN relaxation of a reaction's end in our DFT code, 6 runs (271 atoms): 88 to 235 s each on 16 vCPUs (AMD EPYC, Intel Xeon 6975P-C, Intel Xeon Platinum 8488C).", "r²SCAN elastic band in our DFT code, 2 runs (271 atoms): 775 to 826 s each on 16 vCPUs (Intel Xeon 6975P-C).", "HSE06 relaxation in our DFT code (270 atoms): 278 s on 16 vCPUs (AMD EPYC).", "HSE06 single point with a search for lower states in our DFT code (270 atoms): 558 s on 32 vCPUs (AMD EPYC).", "HSE06 relaxation of a reaction's end in our DFT code, 2 runs (271 atoms): 269 to 404 s each on 16 vCPUs (AMD EPYC, Intel Xeon).", "HSE06 elastic band in our DFT code (271 atoms): 1,785 s on 32 vCPUs (AMD EPYC).", "HSE06 single point with a search for lower states in our DFT code, 3 runs (271 atoms): 37 s each on one H100.", "HISS single point with a search for lower states in our DFT code, 3 runs (271 atoms): 52 to 57 s each on one H100.", "HISS single point with a search for lower states in our DFT code (270 atoms): 734 s on 32 vCPUs (AMD EPYC).", "r²SCAN displacements of hydrogen in our DFT code, 3 runs (271 atoms): 169 to 480 s each on 16 vCPUs (AMD EPYC, Intel Xeon)."]}